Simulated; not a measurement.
{"formula": "Tl2FeVF6", "space_group": "I4/mmm", "property": "relaxed structure and formation energy", "method": {"name": "r²SCAN+U (U = 2.5 eV on Fe and 1 eV on V)", "program": "our DFT code", "known_error": "On oxides and halides with a U in our tests, it missed measured formation enthalpies by 0.03 eV per atom and volumes by 1% on average. Its competing phases and elements may have used any of our builds. Put on one zero, their energies agreed within 0.13 meV per atom in nine of ten, but about one magnetic run in fifty ended in another state."}, "notes": ["A learned potential took the relaxation's first steps, and DFT finished it. No distortion of lower symmetry was looked for, except any that an order of spins or orbitals brings, so the crystal may be unstable against one.", "The values with spin–orbit coupling rest on a further run, with no atom moved and the spins started along c. All the others leave it out. In our tests on six compounds, our DFT code and VASP differed by 0.01 eV per atom on average in the coupling's effect on the formation energy.", "The hull is built from a list of measured and predicted phases of these elements, in the same method. Most of those were relaxed by a learned potential and then loosely by DFT, which in a few left the potential's cell as it was.", "The energies of the metals with a U, and of O₂, F₂ and Cl₂, each have a shift that is fitted to measured formation enthalpies.", "In our tests on fluorides of Cr and Co, the method favoured the metal's higher valence by about 0.2 eV per metal atom, which bears on the energy above the hull.", "A label such as F1 counts that element's sites, in the structure's order.", "The formation energy is relative to hcp Tl, Fe's fitted energy, V's fitted energy and F₂'s fitted energy.", "Our list of phases has no other structure of this formula, so none was compared.", "Its gap is called direct or indirect in the zone of the magnetic cell, which is twice as large as the crystal's primitive cell and folds its bands.", "In our tests on five chlorides and bromides, the gap in r²SCAN with a U was up to 1.5 eV too narrow. We have tested no fluoride, whose gap may be several eV too narrow.", "With spin–orbit coupling a gap in r²SCAN+U is usually too narrow, so it needn't be nearer the real one than the gap without.", "r²SCAN+U can choose the wrong magnetic order, or give one to a crystal that really has none.", "With a U, an order of the d orbitals can distort a crystal far more than it really does."], "caution": "Some of these results are doubtful; see the notes after them.", "structure": {"cell": {"a": 5.978, "c": 8.228}, "sites": [["Tl", "4d", 0, 0.5, 0.25], ["Fe", "2a", 0, 0, 0], ["V", "2b", 0, 0, 0.5], ["F", "4e", 0, 0, 0.2445], ["F", "8h", 0.252, 0.252, 0]], "relaxed_in": "r²SCAN+U (U = 2.5 eV on Fe and 1 eV on V)", "before_relaxation": {"source": "a calculated one from the Alexandria database", "space_group": "Immm", "cell": {"a": 5.964, "b": 6.046, "c": 8.581}, "sites": [["Tl", "4i", 0, 0, 0.2482], ["Fe", "2b", 0, 0.5, 0.5], ["V", "2d", 0.5, 0, 0.5], ["F", "4j", 0.5, 0, 0.2508], ["F", "8n", 0.256, 0.2503, 0]]}}, "values": {"formation_energy_eV_per_atom": -2.462, "energy_above_hull_meV_per_atom": 11, "band_gap_eV": 1.49, "gap_is_direct": true, "least_direct_gap_eV": 1.49, "density_g_per_cm3": 7.11, "volume_Å3_per_atom": 14.7, "magnetic_order": "antiferromagnetic", "kind_of_order_is_decided_in_this_method": true, "net_moment_μB_per_formula_unit": 0.0, "formation_energy_with_spin_orbit_eV_per_atom": -2.422, "band_gap_with_spin_orbit_eV": 1.3, "dimensions_of_bonding": 3, "is_polar": false, "nearest_neighbours_Å": {"Fe–F": 2.01, "V–F": 2.1, "Tl–F": 2.95}, "neighbours": {"Tl": "12 F (8 at 2.95 and 4 at 2.99 Å) [TlF₁₂ cuboctahedron]", "Fe": "6 F (2 at 2.01 and 4 at 2.13 Å) [FeF₆ octahedron]", "V": "6 F at 2.10 Å [VF₆ octahedron]", "F1": "1 Fe at 2.01 Å, 1 V at 2.10 Å (Fe–F–V 180°) and 4 Tl at 2.99 Å", "F2": "1 V at 2.10 Å, 1 Fe at 2.13 Å (V–F–Fe 180°) and 4 Tl at 2.95 Å"}, "shortest_distances_of_other_pairs_Å": {"Tl–Fe": 3.63, "Tl–V": 3.63}, "lowest_mixture_of_other_formulas": [{"formula": "Tl2VF5", "space_group": "C2/c", "share_of_atoms": 0.4, "formation_energy_eV_per_atom": -2.614, "structure_is_from": "Alexandria"}, {"formula": "TlVF4", "space_group": "C2/c", "share_of_atoms": 0.3, "formation_energy_eV_per_atom": -2.828, "structure_is_by_analogy": true}, {"formula": "TlFeF3", "space_group": "Cmmm", "share_of_atoms": 0.25, "formation_energy_eV_per_atom": -2.315, "structure_is_from": "the Materials Project"}, {"formula": "Fe", "share_of_atoms": 0.05}], "energy_above_that_mixture_meV_per_atom": 11}, "notes_on_the_results": {"notes": ["The crystal's relaxation began in space group Immm with 10 atoms in the primitive cell, and ended within 0.03 Å of the higher symmetry of space group I4/mmm.", "Through its 12 F, Tl shares faces with 6 Tl, 4 Fe and 4 V, and corners with 12 Tl. Through its 6 F, Fe shares faces with 8 Tl, and corners with 6 V. Through its 6 F, V shares faces with 8 Tl, and corners with 6 Fe.", "The lowest calculated mixture of competing phases rests on the fitted energy of Fe, with which that metal's compounds are usually off by 0.1 eV for each of its atoms, and seldom by over 0.3. Alloys and other metal-rich compounds of Fe are left out in r²SCAN+U, and one of them might lower the mixture.", "Occupations of the d shells' natural orbitals, out of 1 for each spin, with U = 2.5 eV on Fe and 1 eV on V: Fe, majority 1.00 × 3, 0.99 × 2 and minority 0.99, 0.09, 0.06, 0.03 × 2; V, majority 0.99 × 3, 0.11, 0.10 and minority 0.09 × 2, 0.04, 0.03 × 2.", "The electrons with a U may settle in several states, and this is the lowest that a search found in this cell. The orbitals with a U have less symmetry than the starting structure, and the atoms were free to follow."]}, "run_times": {"relaxation_and_ground_state": ["The learned potential PET-OMat, first guess at the structure, which DFT may not use (10 atoms): 11 s on 4 vCPUs (Intel Xeon).", "Our DFT code, r²SCAN+U single point, 19 runs: from 6 s (10 atoms, 4×4×4 k-mesh, spin-polarised) to 34 s (20 atoms, 32 k-points, spin-polarised, light settings) on 4 vCPUs, summing to 5.2 min.", "Our DFT code, r²SCAN+U single point (40 atoms, 18 k-points, spin-polarised, light settings): 13 s on 16 vCPUs (Intel Xeon).", "Our DFT code, r²SCAN+U search for the lowest filling of the orbitals, 3 runs (spin-polarised, light settings): from 12 s (10 atoms, 16 k-points) to 49 s (20 atoms, 8 k-points) on 4 vCPUs (AMD EPYC), summing to 89 s.", "Our DFT code, r²SCAN+U relaxation, 2 runs (10 atoms, 4×4×4 k-mesh, spin-polarised): 13 s (7 steps) and 13 s (6 steps) on 4 vCPUs (AMD EPYC).", "Our DFT code, r²SCAN+U relaxation, 6 runs (spin-polarised): from 8 s (10 atoms, 300 k-points, 2 steps) to 95 s (20 atoms, 192 k-points, 5 steps) on 16 vCPUs, summing to 3.4 min.", "Our DFT code, r²SCAN+U single point (10 atoms, 4×4×4 k-mesh, spin-polarised): 39 s on 4 vCPUs (Intel Xeon).", "Our DFT code, r²SCAN+U single point with band energies, 3 runs (20 atoms, spin-polarised): from 7 s (30 k-points, bands at 10 k-points) to 31 s (192 k-points, bands at 77 k-points) on 16 vCPUs (Intel Xeon), summing to 61 s.", "Our DFT code, r²SCAN+U+SOC single point with band energies, 2 runs (20 atoms, 30 k-points): 49 s (bands at 10 k-points) and 79 s (with a search for the band edges over many further k-points) on 16 vCPUs (Intel Xeon).", "Together these used 2.3 vCPU-hours."]}}